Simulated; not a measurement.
{"formula": "Sc4Rh5Ga", "space_group": "P4/mmm", "property": "Bader charges", "method": {"name": "r²SCAN, with Bader's analysis of the density", "program": "our DFT code", "known_error": "In our tests on over 100 crystals, our DFT code's and VASP's mean charges of an element differed by 0.01 e in the median, and by about 0.3 e at most, in perchlorates, where our DFT code's match a calculation with all the electrons."}, "notes": ["Sites are numbered by element in the order of the structure's list, and are given only where an element's atoms differ by 0.05 e or more.", "A Bader charge is not an oxidation state: in a salt it's usually smaller, and in an alloy it also counts how the atoms share the space.", "Our own script averages the atoms' charges, and gives any maximum of the density on a bond between two like atoms of a non-metal or metalloid to those atoms.", "Electrons between the atoms, as in an electride, count as an atom's unless the density has a maximum there."], "values": {"mean_charges_e": {"Sc": 1.57, "Rh": -1.35, "Ga": 0.47}, "charges_of_unlike_sites_e": {"Rh1": -1.56, "Rh2": -1.56, "Rh3": -1.04}, "mean_basin_volumes_Å3": {"Sc": 9.9, "Rh": 21.4, "Ga": 12.3}}, "structure": {"cell": {"a": 3.184, "c": 15.685}, "sites": [["Sc", "2g", 0, 0, 0.103], ["Sc", "2g", 0, 0, 0.3086], ["Rh", "1c", 0.5, 0.5, 0], ["Rh", "2h", 0.5, 0.5, 0.205], ["Rh", "2h", 0.5, 0.5, 0.4101], ["Ga", "1b", 0, 0, 0.5]], "relaxed_in": "r²SCAN", "starting_structure": "a calculated one from the Alexandria database"}, "ground_state": {"method": "r²SCAN", "program": "our DFT code", "energy_above_hull_meV_per_atom": 45, "magnetic_order": "none"}, "run_times": {"this_property": ["Our DFT code, r²SCAN single point with Bader charges (10 atoms, 576 k-points): 51 s on 4 vCPUs (Intel Xeon)."]}}